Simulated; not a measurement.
{"formula": "Fe3Pd8", "space_group": "C2/m", "property": "magnetic ground state among collinear orders", "method": {"name": "r²SCAN", "program": "dft", "known_error": "On metals of V to Ni other than oxides and halides in our tests, it told rightly whether a magnet has a net moment or is an antiferromagnet in 82 of 96, made strong magnets' net moments 14% too large on average, and gave moments to 13 of 22 that have no magnetic order. Its competing phases and elements may have used one too. Put on one zero, their energies agreed within 0.13 meV per atom in nine of ten, but about one magnetic run in fifty ended in another state."}, "notes": ["The moments are spins alone, and a site's is that within a sphere whose radius is about 0.4 of its atom's shortest bond.", "A label such as Fe1 counts that element's sites, in the structure's order.", "Moments that are too large can reverse the polarisation's sign, as they do in iron.", "r²SCAN puts the magnetic metals Cr, Fe and Co too low in energy beside many of their compounds, so one that has been made can seem unstable, most of all where that element is among its competing phases.", "In our tests r²SCAN made most magnetic metals' net moments too large, a few by over half. A weak moment can be several times too large, and even a large one may not be real."], "caution": "Some of these results are doubtful; see the notes after them.", "values": {"magnetic_order": "ferromagnetic", "kind_of_order_is_decided_in_this_method": true, "net_moment_μB_per_formula_unit": 12.23, "magnetisation_T": 0.9, "site_moments_μB": {"Fe1": 3.52, "Fe2": 3.48, "Pd1": 0.29, "Pd2": 0.3, "Pd3": 0.3, "Pd4": 0.22}, "spin_polarisation_at_fermi_level_percent": -50, "list_of_orders": [{"order": "parallel spins", "energy_meV_per_magnetic_atom": 0}, {"order": "spins opposed in none of the Fe2–Fe2 pairs at 2.81 Å, half of the Fe1–Fe2 pairs at 3.91 Å and half at 4.69 Å", "energy_meV_per_magnetic_atom": 40}, {"order": "spins opposed in all of the Fe2–Fe2 pairs at 2.81 Å, none of the Fe1–Fe2 pairs at 3.91 Å and none at 4.69 Å", "energy_meV_per_magnetic_atom": 78}]}, "structure": {"cell": {"a": 8.65, "b": 3.795, "c": 9.992, "beta": 105.92}, "sites": [["Fe", "2a", 0, 0, 0], ["Fe", "4i", 0.0946, 0, 0.6388], ["Pd", "4i", 0.1837, 0, 0.2747], ["Pd", "4i", 0.2769, 0, 0.9103], ["Pd", "4i", 0.3691, 0, 0.5455], ["Pd", "4i", 0.4538, 0, 0.1829]], "relaxed_in": "r²SCAN", "starting_structure": "a calculated one from the Alexandria database"}, "ground_state": {"method": "r²SCAN", "program": "dft", "energy_above_hull_meV_per_atom": 7}, "notes_on_the_results": {"notes": ["By their coarse meshes of k-points, the list's energies can be several meV off.", "The polarisation is averaged over about 0.1 eV, and is negative since it favours the minority spin.", "This is the lowest state found from 15 collinear starts. The list's distances and energies, per Fe, are from rougher runs with fewer k-points, on the structure relaxed from parallel spins. With the two compared states relaxed and with the full k-points, the best other state lies 40 meV per Fe higher. The list leaves out further states, from +83 up."]}}